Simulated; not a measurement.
{"subject": "A step of wet etching: the Si–Si bond of SiH₂(OH)–SiH₂BH₃⁻, attacked in water by HO₂⁻, as an oxidant, with 3 further water molecules", "context": "The cluster is a free molecule that stands for one site of boron-doped silicon, with no lattice to hold it. The etchant is met in the SC-1 clean. Clusters and etchants are crossed systematically, so this needn't be a workable etch, and one step's rate isn't a film's etch rate.", "cluster_smiles": "[BH3-][SiH2:2][SiH2:1]O", "etchant_smiles": "[O-:3][OH:4]", "numbered_atoms": "1 is the centre, 2 leaves it, and 3 or an atom like it attacks, and parts from 4. Protons on N, O, S and halogens are free to move, so the names are of the starting forms.", "total_charge": -2, "method": {"search": "A learned potential (OrbMol-v2), with a correction for the solvent that we fitted to DFT, searched at random for the complexes, intermediates and saddles, with protons passing directly or by way of the other molecules. It kept only paths on which the named etchant breaks the named bond, though a water may bind the centre too, and which leave the cluster's other bonds whole. So an attack by another of the molecules, on another bond or on a capping group may be faster. Most of that search ran on a quicker network that we taught to copy the potential, which then refined the lowest. All structures are closed shells, so no path by way of radicals, or of the solid's own electrons and holes, was searched.", "structures_and_vibrations": "B3LYP-D4 in PySCF, in a C-PCM continuum of water with SMD's radii (but at least 2 Å for metals), then converged the lowest candidates, followed each saddle downhill to both its ends by relaxations in short steps, and gave the vibrations, by differences of its forces. Its basis is def2-SVP on H to F, and def2-TZVP on heavier atoms without the main groups' f functions, with diffuse functions on N, chalcogens and halogens. Every structure, vibration and energy here is from DFT or beyond. ", "energies": "Final energies are single points by PySCF, in the def2-TZVPD basis with density fitting, in SMD's continuum of water at 25 °C, with SMD18's radii for Br and I and at least 2 Å for each metal. Elements past Kr have def2's scalar-relativistic core potentials, and there is no other relativity, no spin–orbit coupling and no counterpoise correction. The second continuum is C-PCM, with 1.2 times the van der Waals radii (1.32 Å for H, and at least 2.4 Å for metals) and no surface tensions. The values in a vacuum are on the same structures. There most ions with two or more negative charges don't bind their last electrons, which only the basis holds in. CCSD(T) is a composite estimate of its basis limit in a vacuum, with ωB97M-V's solvation energy added: Hartree–Fock in quadruple zeta, MP2's correlation extrapolated from triple and quadruple zeta (both by PySCF), and Psi4's DLPNO-CCSD(T) less its local MP2 in triple zeta, with its normal cut-offs, but for a tight one on pairs and looser ones on triples. The bases are jun-cc-pV(n+d)Z for H, B to F and Al to Cl, cc-pwCVnZ for the d block, and aug-cc-pwCVnZ less its highest diffuse shell for the heavier p block, with core potentials from Cu on. The d block's outer cores and the heavier p block's d shells are correlated, and other cores are frozen. On 14 small reactions of ours, the local approximation was 0.014 eV (0.6% of their mean size) from canonical CCSD(T) on average, and at most 0.04 eV (3%), and bound every complex a little too weakly.", "charges_and_bond_orders": "Charges, Wiberg's bond orders (both in intrinsic atomic orbitals) and frontier levels are ωB97M-V's in SMD. Atoms are numbered by their lines in that point's own structure, and angles are in degrees.", "free_energies": "A free energy adds to each method's energy the zero-point and thermal terms of a rigid rotor and harmonic oscillator, with Grimme's free-rotor entropy for soft modes, at 1 mol/L. Each state is the lowest arrangement that was found for it, with no symmetry number or entropy of conformers, so values are for one bond. Changes of conformer and of hydrogen bonds, the moves of protons away from an intermediate's centre or within the reactants' and products' complexes, and a metal's uptake of water are all taken to be fast.", "barriers_and_rates": "The barrier is the largest rise in free energy along the path, from the separate reactants, their complex, or any intermediate that is reached before that rise's top. B3LYP-D4, with estimated thermal terms, judges which minima off the path are so reached. But where such a minimum seemed deep enough to raise the barrier, and its way in lay within about 30 kJ/mol of that top, ωB97M-V at 25 °C settles it for all methods. Every method's barrier is along the path that is lowest by ωB97M-V, which needn't be its own lowest. Rates are Eyring's, with no tunnelling or recrossing. The continuum is that of pure water at 25 °C at every temperature, which is a rough stand-in for a hot or concentrated bath, and its own entropy is counted in the energy. Bringing molecules together costs a gas's entropy here, so a barrier from the separate reactants probably grows too fast with temperature, by roughly 15 kJ/mol in 100 K, and these rates give no reliable activation energy."}, "known_errors": "These calculations missed their check against measurements, in every method. On 31 measured rates of molecules in water, ωB97M-V's barriers are 13 kJ/mol (17%) off on average, which is over a hundredfold in rate. It orders 49 of 53 clearly different pairs of molecules' rates rightly, but its differences are about as far off as the measured ones are large. Against 19 etch rates of Si, Ge and their compounds, each taken as one site's barrier, it's 27 kJ/mol (30%) off, and orders only 16 of 21 clear pairs rightly, so it doesn't predict selectivities. Its 22 activation energies are 30 kJ/mol (51%) too low on average. No molecule tested an oxidation, fluoride's attack on Si, or any bond of Si or Ge but Si–O, and nothing tested HfO₂, ZrO₂, a low-k film or any III–V compound but AlN. For Si–Si and Si–H bonds, ωB97M-V's barriers are 4 kJ/mol (5%) off on average against five etch rates of silicon, in baths with no oxidant. In our oxidations by peroxides, ωB97M-V is on average 14 kJ/mol (about 12% of the barrier) above CCSD(T) at 100 highest saddles whose O–O is over 1.7 Å, by up to 49, but on average level with it at 292 shorter ones. So a barrier with a long O–O is probably too high, and its choice between two mechanisms with unlike O–O lengths is unreliable. The products' complex is the lowest oxidised form that was found, which may lie further steps beyond the last saddle. In our own tests, three new searches in place of the one, with an earlier and less thorough way of following them up, moved 102 barriers by 4 kJ/mol (6%) on average, 13 of them by over 10, and by at most 26. Converging and vibrating the structures again in a triple-zeta basis on every atom moved 21 smaller cases' barriers by 1.2 kJ/mol (1.4%) on average, and by at most 4. The forces leave out the grid's response. Adding it, on a finer grid, moved 34 structures' free energies by 0.3 kJ/mol on average (0.4% of a typical barrier), and by at most 3.", "separate_reactants": {"about": "The zero of every level is the cluster alone at 1 mol/L, and the etchant together with its waters at 1 mol/L, each in the continuum. The etchant's waters are arranged as in a further search, for forms with fewer hydrogen bonds, whose softer vibrations lower the free energy. ", "cluster": {"centre": "Si3", "centre's_charge": 0.82, "centre's_neighbours": [{"atoms": "Si3–Si2", "group": "SiH₂(B), which leaves", "length_ang": 2.347, "bond_order": 0.97, "charge": 0.3}, {"atoms": "Si3–O4", "group": "OH", "length_ang": 1.688, "bond_order": 0.72, "charge": -0.92, "hydrogen_bonds_accepted": 0, "angle_from_the_leaving_atom": 109}, {"atoms": "Si3–H10", "group": "H", "length_ang": 1.498, "bond_order": 0.9, "charge": -0.2, "angle_from_the_leaving_atom": 112}, {"atoms": "Si3–H11", "group": "H", "length_ang": 1.491, "bond_order": 0.92, "charge": -0.17, "angle_from_the_leaving_atom": 118}], "highest_filled_eV": -8.47, "lowest_empty_eV": 0.913, "imaginary_modes_counted_as_real_per_cm": ["18i"]}, "etchant_with_its_waters": {"molecules": "HO₂⁻ + 3 H₂O", "highest_filled_eV": -8.871, "imaginary_modes_counted_as_real_per_cm": ["54i"]}}, "mechanism": "oxidation in several steps", "lowest_path_found": [{"point": "the reactants' complex", "molecules": "BSi₂H₇O²⁻ + H₂O₂ + 3 H₂O", "free_energy_at_25_C_kJ_per_mol": {"ωB97M-V": 19.9, "PBE0-D3(BJ)": 12.2, "r²SCAN-D4": 10.0, "LC-ωPBE-D3(BJ)": 21.3, "CCSD(T)": 19.0, "ωB97M-V in C-PCM": 13.5}, "energy_without_thermal_terms_by_ωB97M-V_kJ_per_mol": -50.3, "centre": "Si3", "centre's_charge": 0.82, "centre's_neighbours": [{"atoms": "Si3–Si2", "group": "SiH₂(B), which leaves", "length_ang": 2.361, "bond_order": 0.95, "charge": 0.27}, {"atoms": "Si3–O4", "group": "O", "length_ang": 1.633, "bond_order": 0.85, "charge": -1.02, "hydrogen_bonds_accepted": 3, "angle_from_the_leaving_atom": 115}, {"atoms": "Si3–H15", "group": "H", "length_ang": 1.507, "bond_order": 0.88, "charge": -0.21, "angle_from_the_leaving_atom": 108}, {"atoms": "Si3–H16", "group": "H", "length_ang": 1.507, "bond_order": 0.88, "charge": -0.21, "angle_from_the_leaving_atom": 110}], "imaginary_modes_counted_as_real_per_cm": ["23i"]}, {"point": "saddle 1", "what": "Between the two ends of its descents, Si3–O5 forms.", "unstable_mode_per_cm": "55i", "that_mode_mostly_changes": ["Si3–O5"], "free_energy_at_25_C_kJ_per_mol": {"ωB97M-V": 46.7, "PBE0-D3(BJ)": 49.4, "r²SCAN-D4": 42.4, "LC-ωPBE-D3(BJ)": 53.9, "CCSD(T)": 49.7, "ωB97M-V in C-PCM": 41.4}, "energy_without_thermal_terms_by_ωB97M-V_kJ_per_mol": -32.9, "centre": "Si3", "centre's_charge": 0.82, "centre's_neighbours": [{"atoms": "Si3–Si2", "group": "SiH₂(B), which leaves", "length_ang": 2.352, "bond_order": 0.96, "charge": 0.29}, {"atoms": "Si3–O4", "group": "OH", "length_ang": 1.708, "bond_order": 0.68, "charge": -0.89, "hydrogen_bonds_accepted": 1, "angle_from_the_leaving_atom": 117}, {"atoms": "Si3–O5", "group": "O(O)", "length_ang": 2.252, "bond_order": 0.21, "charge": -0.54, "hydrogen_bonds_accepted": 2, "angle_from_the_leaving_atom": 85}, {"atoms": "Si3–H15", "group": "H", "length_ang": 1.497, "bond_order": 0.87, "charge": -0.2, "angle_from_the_leaving_atom": 118}, {"atoms": "Si3–H16", "group": "H", "length_ang": 1.526, "bond_order": 0.83, "charge": -0.25, "angle_from_the_leaving_atom": 105}]}, {"point": "intermediate 1", "what": "an adduct", "molecules": "BSi₂H₉O₃²⁻ + 3 H₂O", "free_energy_at_25_C_kJ_per_mol": {"ωB97M-V": 32.1, "PBE0-D3(BJ)": 33.8, "r²SCAN-D4": 31.2, "LC-ωPBE-D3(BJ)": 36.3, "CCSD(T)": 33.7, "ωB97M-V in C-PCM": 30.5}, "energy_without_thermal_terms_by_ωB97M-V_kJ_per_mol": -40.4, "centre": "Si3", "centre's_charge": 0.82, "centre's_neighbours": [{"atoms": "Si3–Si2", "group": "SiH₂(B), which leaves", "length_ang": 2.374, "bond_order": 0.95, "charge": 0.26}, {"atoms": "Si3–O4", "group": "OH", "length_ang": 1.816, "bond_order": 0.51, "charge": -0.92, "hydrogen_bonds_accepted": 1, "angle_from_the_leaving_atom": 97}, {"atoms": "Si3–O5", "group": "O(O)", "length_ang": 1.957, "bond_order": 0.39, "charge": -0.5, "hydrogen_bonds_accepted": 2, "angle_from_the_leaving_atom": 94}, {"atoms": "Si3–H15", "group": "H", "length_ang": 1.498, "bond_order": 0.89, "charge": -0.21, "angle_from_the_leaving_atom": 117}, {"atoms": "Si3–H16", "group": "H", "length_ang": 1.497, "bond_order": 0.87, "charge": -0.2, "angle_from_the_leaving_atom": 122}], "imaginary_modes_counted_as_real_per_cm": ["24i"]}, {"point": "saddle 2", "what": "Between the two ends of its descents, Si2–O5 forms, Si3–Si2 breaks, O5–O6 breaks and H17 moves from O4 to O6.", "unstable_mode_per_cm": "504i", "that_mode_mostly_changes": ["O5–O6", "Si2–O5"], "free_energy_at_25_C_kJ_per_mol": {"ωB97M-V": 67.3, "PBE0-D3(BJ)": 56.3, "r²SCAN-D4": 22.6, "LC-ωPBE-D3(BJ)": 93.7, "CCSD(T)": 55.6, "ωB97M-V in C-PCM": 62.6}, "energy_without_thermal_terms_by_ωB97M-V_kJ_per_mol": -12.8, "centre": "Si3", "centre's_charge": 0.96, "centre's_neighbours": [{"atoms": "Si3–Si2", "group": "SiH₂(B), which leaves", "length_ang": 2.443, "bond_order": 0.75, "charge": 0.3}, {"atoms": "Si3–O4", "group": "OH", "length_ang": 1.734, "bond_order": 0.61, "charge": -0.89, "hydrogen_bonds_accepted": 1, "angle_from_the_leaving_atom": 135}, {"atoms": "Si3–O5", "group": "O(O)", "length_ang": 1.757, "bond_order": 0.54, "charge": -0.59, "hydrogen_bonds_accepted": 1, "angle_from_the_leaving_atom": 78}, {"atoms": "Si3–H15", "group": "H", "length_ang": 1.5, "bond_order": 0.86, "charge": -0.23, "angle_from_the_leaving_atom": 115}, {"atoms": "Si3–H16", "group": "H", "length_ang": 1.548, "bond_order": 0.76, "charge": -0.29, "angle_from_the_leaving_atom": 86}], "other_changing_bonds": [{"atoms": "Si2–O5", "length_ang": 2.69, "bond_order": 0.13}, {"atoms": "O5–O6", "length_ang": 1.661, "bond_order": 0.78}, {"atoms": "O6–H17", "length_ang": 3.73, "bond_order": 0}]}, {"point": "the products' complex", "molecules": "BSi₂H₇O₂²⁻ + 4 H₂O", "free_energy_at_25_C_kJ_per_mol": {"ωB97M-V": -514.1, "PBE0-D3(BJ)": -490.9, "r²SCAN-D4": -508.2, "LC-ωPBE-D3(BJ)": -498.0, "CCSD(T)": -519.6, "ωB97M-V in C-PCM": -521.0}, "energy_without_thermal_terms_by_ωB97M-V_kJ_per_mol": -599.8, "centre": "Si3", "centre's_charge": 1.33, "centre's_neighbours": [{"atoms": "Si3–Si2", "group": "SiH₂(B)(O), which leaves", "length_ang": 3.106, "bond_order": 0, "charge": 0.93}, {"atoms": "Si3–O4", "group": "O", "length_ang": 1.597, "bond_order": 0.96, "charge": -1.09, "hydrogen_bonds_accepted": 2}, {"atoms": "Si3–O6", "group": "O(Si)", "length_ang": 1.663, "bond_order": 0.69, "charge": -1.01, "hydrogen_bonds_accepted": 1}, {"atoms": "Si3–H15", "group": "H", "length_ang": 1.494, "bond_order": 0.84, "charge": -0.24}, {"atoms": "Si3–H16", "group": "H", "length_ang": 1.497, "bond_order": 0.83, "charge": -0.24}]}], "barrier": {"at_25_C_kJ_per_mol": {"ωB97M-V": 67.3, "PBE0-D3(BJ)": 56.3, "r²SCAN-D4": 42.4, "LC-ωPBE-D3(BJ)": 93.7, "CCSD(T)": 55.6, "ωB97M-V in C-PCM": 62.6}, "range_over_the_methods_kJ_per_mol": 51.3, "that_range_as_percent_of_ωB97M-V's_barrier": 76, "by_ωB97M-V_it_runs": "from the separate reactants to saddle 2", "its_parts_by_ωB97M-V_kJ_per_mol": {"energy_in_a_vacuum": 191.1, "the_continuum": -203.9, "zero_point_energy": 15.7, "thermal_enthalpy": -7.0, "minus_T_times_entropy": 71.4}, "the_same_rise_by_the_structures'_B3LYP-D4_kJ_per_mol": 64.3}, "rates": [{"celsius": 25, "barrier_by_ωB97M-V_kJ_per_mol": 67.3, "log10_of_the_rate_per_second_with_1_mol_per_L_of_etchant": {"ωB97M-V": 1.0, "PBE0-D3(BJ)": 2.9, "r²SCAN-D4": 5.4, "LC-ωPBE-D3(BJ)": -3.6, "CCSD(T)": 3.0, "ωB97M-V in C-PCM": 1.8}, "log10_of_the_dilute_rate_constant_from_the_separate_reactants_by_ωB97M-V_L_per_mol_s": 1.0}, {"celsius": 80, "barrier_by_ωB97M-V_kJ_per_mol": 79.7, "log10_of_the_rate_per_second_with_1_mol_per_L_of_etchant": {"ωB97M-V": 1.1, "PBE0-D3(BJ)": 2.7, "r²SCAN-D4": 4.8, "LC-ωPBE-D3(BJ)": -2.8, "CCSD(T)": 2.8, "ωB97M-V in C-PCM": 1.8}}], "net_reaction": {"about": "That bond's reaction with the neutral reagent, between separate molecules in the continuum with no explicit water, each at 1 mol/L but for water, which is pure. The path's own products may differ from these, as by taking up water. Against eight measured equilibria, ωB97M-V's net reactions are 28 kJ/mol (109%) too favourable for the four in which HF replaces a borate's OH, and 6 (47%) off on average for the rest.", "smiles": "OO + [BH3-][SiH2][SiH2]O >> O + [BH3-][SiH2]O[SiH2]O", "free_energy_at_25_C_kJ_per_mol": {"ωB97M-V": -533.8, "PBE0-D3(BJ)": -506.8, "r²SCAN-D4": -521.6, "LC-ωPBE-D3(BJ)": -522.5, "CCSD(T)": -542.2, "ωB97M-V in C-PCM": -536.7}, "energy_without_thermal_terms_by_ωB97M-V_kJ_per_mol": -555.4}, "starts_in_the_search": 8084, "doubts": ["With a charge of -2, the continuum's errors are likely to be much larger than usual."], "series": ["SiH₂(OH) bound to a substituted Si, in which what changes is the group that leaves", "SiH₂(OH)–SiH₂BH₃⁻ with each etchant"], "structures_ang": {"the separate cluster": ["B 1.819 0.455 -0.061", "Si -0.033 0.964 0.572", "Si -1.610 -0.534 -0.311", "O -1.011 -2.109 -0.207", "H 2.673 1.171 0.474", "H 1.856 0.582 -1.291", "H 2.007 -0.731 0.244", "H -0.547 2.323 0.180", "H -0.265 0.930 2.059", "H -1.901 -0.240 -1.750", "H -2.943 -0.623 0.352", "H -0.045 -2.188 -0.261"], "the reactants' complex": ["B -2.376 0.769 1.627", "Si -2.681 -0.161 -0.150", "Si -0.904 -0.173 -1.705", "O 0.528 -0.670 -1.095", "O 2.438 1.898 -1.270", "O 2.719 0.525 -1.630", "O 1.042 -3.261 -1.086", "O 0.834 -0.372 1.497", "O 2.507 1.729 1.425", "H -3.459 0.924 2.205", "H -1.839 1.865 1.429", "H -1.652 0.068 2.348", "H -3.802 0.436 -0.968", "H -3.116 -1.602 -0.034", "H -0.775 1.218 -2.270", "H -1.272 -1.002 -2.908", "H 2.516 1.883 -0.276", "H 1.823 0.049 -1.450", "H 0.736 -3.579 -0.224", "H 0.831 -2.278 -1.083", "H 0.703 -0.505 0.505", "H -0.054 -0.130 1.825", "H 3.362 1.421 1.762", "H 1.891 0.950 1.526"], "saddle 1": ["B 0.643 1.202 2.726", "Si -0.015 -0.654 2.237", "Si -1.078 -0.867 0.150", "O -1.742 0.558 -0.518", "O 0.815 0.024 -0.680", "O 0.850 1.478 -0.519", "O 0.400 -0.132 -3.339", "O 3.146 -0.946 0.100", "O -2.451 0.284 -3.152", "H 1.088 1.192 3.881", "H -0.290 2.008 2.637", "H 1.565 1.542 1.968", "H 1.071 -1.702 2.217", "H -0.978 -1.227 3.249", "H -0.572 -1.904 -0.803", "H -2.437 -1.495 0.450", "H -1.038 1.227 -0.639", "H 1.043 1.578 0.442", "H 0.576 -0.091 -2.358", "H -0.570 -0.020 -3.403", "H 2.965 -1.319 0.976", "H 2.259 -0.570 -0.191", "H -2.957 -0.536 -3.251", "H -2.294 0.370 -2.179"], "intermediate 1": ["B -1.449 -0.718 2.221", "Si -1.431 0.619 0.692", "Si 0.479 0.991 -0.669", "O -0.276 2.221 -1.771", "O 1.522 -0.432 0.175", "O 1.764 -0.197 1.588", "O -2.309 1.230 -3.220", "O 4.006 -0.615 -0.833", "O 0.342 -2.848 0.106", "H -2.439 -0.503 2.931", "H -0.439 -0.627 2.936", "H -1.529 -1.871 1.777", "H -2.527 0.346 -0.311", "H -1.787 2.021 1.132", "H 1.512 1.945 -0.151", "H 0.773 0.133 -1.860", "H -0.587 3.010 -1.302", "H 0.826 -1.980 0.082", "H -2.820 0.724 -2.571", "H -1.558 1.610 -2.684", "H 3.085 -0.566 -0.455", "H 0.887 -0.383 1.998", "H 4.356 -1.460 -0.517", "H -0.400 -2.649 0.706"], "saddle 2": ["B -2.120 1.301 0.256", "Si -1.127 0.448 1.806", "Si 0.249 -1.473 1.186", "O 1.006 -2.008 -0.279", "O 1.445 -0.195 1.350", "O 3.030 -0.551 1.004", "O 1.348 1.929 -0.337", "O 1.417 -0.119 -2.249", "O -1.309 0.051 -2.818", "H -2.597 0.412 -0.461", "H -3.039 1.997 0.706", "H -1.362 2.018 -0.410", "H -2.034 -0.301 2.757", "H -0.477 1.451 2.723", "H 0.673 -2.351 2.325", "H -1.081 -2.182 0.829", "H 0.540 -2.746 -0.697", "H 2.856 -1.158 0.261", "H 1.407 1.188 0.320", "H 0.390 2.109 -0.383", "H 1.479 0.692 -1.695", "H 1.321 -0.836 -1.577", "H -0.338 -0.004 -2.657", "H -1.679 0.329 -1.958"], "the products' complex": ["B -1.298 -0.889 2.530", "Si -0.653 -2.209 1.185", "Si -1.026 -0.792 -1.554", "O -0.974 0.801 -1.462", "O 1.011 2.026 -2.635", "O -0.214 -1.561 -0.323", "O -0.372 1.870 0.880", "O 2.493 -0.780 -0.263", "O 2.204 2.011 -0.125", "H -1.602 -1.508 3.558", "H -2.287 -0.294 2.086", "H -0.395 -0.082 2.797", "H 0.577 -2.984 1.567", "H -1.640 -3.299 0.853", "H -0.385 -1.295 -2.807", "H -2.426 -1.322 -1.512", "H -0.650 1.450 0.008", "H 0.211 1.559 -2.221", "H 0.679 2.884 -2.936", "H -0.501 1.165 1.542", "H 2.439 0.201 -0.193", "H 1.557 -1.070 -0.290", "H 1.351 2.002 0.373", "H 1.902 2.115 -1.058"]}, "run_times": ["search by a learned potential (OrbMol-v2) plus a model of solvation (24 atoms): 724 s on 32 vCPUs (Intel Xeon).", "convergence of saddles, with the descents to their ends, by B3LYP-D4 in C-PCM water, in PySCF, 2 runs (24 atoms): 584 to 764 s each on 8 vCPUs (Intel Xeon).", "relaxation of the lowest candidates by B3LYP-D4 in C-PCM water, in PySCF, 3 runs (24 atoms): 314 to 391 s each on 8 vCPUs (AMD EPYC, Intel Xeon).", "vibrations by B3LYP-D4 in C-PCM water, in PySCF, 5 runs (24 atoms): 411 to 677 s each on 16 vCPUs (AMD EPYC).", "search by a learned potential (OrbMol-v2) plus a model of solvation, 3 runs (12 to 13 atoms): 80 to 329 s each on 16 vCPUs (AMD EPYC).", "relaxation of the lowest candidates by B3LYP-D4 in C-PCM water, in PySCF, 5 runs (3 to 13 atoms): 17 to 191 s each on 4 vCPUs (AMD EPYC, Intel Xeon).", "vibrations by B3LYP-D4 in C-PCM water, in PySCF, 5 runs (3 to 13 atoms): 7 to 237 s each on 4 vCPUs (AMD EPYC).", "search by a learned potential (OrbMol-v2) plus a model of solvation, 2 runs (3 to 4 atoms): 10 to 60 s each on 4 vCPUs (AMD EPYC).", "def2-TZVPD single points in PySCF, in four functionals in SMD water, and in ωB97M-V also in C-PCM and a vacuum, 10 runs (3 to 24 atoms): 18 to 704 s each on 4 vCPUs (AMD EPYC, Intel Xeon)."]}